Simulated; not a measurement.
{"formula": "YCoSn2", "space_group": "Immm", "property": "Mössbauer parameters", "of": {"nucleus": "119Sn"}, "method": {"name": "r²SCAN", "program": "dft", "known_error": "In our tests its isomer shifts missed 27 measured ones by 0.12 mm/s on average, and its splittings were typically a quarter off, and too large for tin(II)."}, "notes": ["The parameters are for atoms at rest. Velocities are for the γ ray of 23.87 keV. The splitting has the sign of eQVzz, for the excited level's tabulated quadrupole moment Q of −132 mb (Stone, IAEA, INDC(NDS)-0833, 2021). A site's number counts its element's sites in the structure's order.", "The isomer shift is against CaSnO₃ or SnO₂, from the density at the nucleus by a straight line that is fitted to the measured shifts of 27 sites. How well it ranks similar crystals hasn't been tested.", "Spin–orbit coupling is left out, which can move the gradients at and beside Sn. In our tests it moved some heavy elements' by next to nothing, and Bi's in Bi₂Se₃ by over half.", "The remaining notes are on the crystal's structure and ground state.", "r²SCAN puts the magnetic metals Cr, Fe and Co too low in energy beside many of their compounds, so one that has been made can seem unstable, most of all where that element is among its competing phases."], "values": {"sites": {"Sn1": {"isomer_shift_mm_per_s": 2.03, "quadrupole_splitting_mm_per_s": 1.95, "Vzz_1e21_V_per_m2": -23.0, "asymmetry": 0.38, "Vzz_axis": "along b"}, "Sn2": {"isomer_shift_mm_per_s": 1.75, "quadrupole_splitting_mm_per_s": 1.02, "Vzz_1e21_V_per_m2": -11.5, "asymmetry": 0.63, "Vzz_axis": "along b"}, "Sn3": {"isomer_shift_mm_per_s": 1.82, "quadrupole_splitting_mm_per_s": -1.57, "Vzz_1e21_V_per_m2": 18.9, "asymmetry": 0.15, "Vzz_axis": "at 90° to its shortest bond (to Co)"}}, "mean_isomer_shift_mm_per_s": 1.86}, "structure": {"cell": {"a": 4.438, "b": 9.277, "c": 16.638}, "sites": [["Y", "4g", 0, 0.2308, 0], ["Y", "4i", 0, 0, 0.2097], ["Co", "8l", 0, 0.2512, 0.3535], ["Sn", "4i", 0, 0, 0.4137], ["Sn", "4j", 0.5, 0, 0.0835], ["Sn", "8l", 0, 0.3335, 0.1968]], "relaxed_in": "r²SCAN", "starting_structure": "a calculated one from the Alexandria database"}, "ground_state": {"method": "r²SCAN", "program": "dft", "energy_above_hull_meV_per_atom": 80, "magnetic_order": "none"}, "notes_on_the_results": {"notes": ["By Löwdin's projections, Sn1's valence shell holds 1.45 s and 2.81 p electrons, of which the p orbital along the axis of Vzz holds 1.08 electrons, and the two across it 0.87 each on average; Sn2's valence shell holds 1.34 s and 3.14 p electrons, of which the p orbital along the axis of Vzz holds 1.13 electrons, and the two across it 1.01 each on average; Sn3's valence shell holds 1.36 s and 2.86 p electrons, of which the p orbital along the axis of Vzz holds 0.83 electrons, and the two across it 1.02 each on average. These counts move charge from anions to cations, so they compare only between sites with like neighbours, and to about 0.03 electron. In our tests such counts followed large changes of a gradient, but not always those of about 10%. In a few test crystals an s electron was worth about +3.6 mm/s of shift, and a p electron −0.4."]}, "run_times": {"this_property": ["r²SCAN single point with electric field gradients, 2 runs (16 atoms): 29 s (288 k-points) and 47 s (648 k-points) on 16 vCPUs (Intel Xeon).", "r²SCAN single point (16 atoms, 288 k-points): 35 s on 16 vCPUs (Intel Xeon).", "Together these used 30 vCPU-minutes."]}}